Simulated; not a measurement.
{"formula": "CsHg4I", "space_group": "F-43m", "property": "band gap", "method": {"name": "HSE06, without phonons or spin–orbit coupling, but for the values that name the coupling", "program": "dft", "known_error": "In our tests on 27 semiconductors to which it gave under 1 eV, HSE06 missed the measured gap by 0.2 eV on average."}, "notes": ["The change that spin–orbit coupling makes to the gap is from HSE06 made self-consistent with it.", "In our tests on 16 gaps under 4 eV, HSE06 with the coupling was 0.2 eV narrower than measured on average, and it can be 1 eV narrower in an ionic crystal."], "values": {"band_gap_eV": 0.89, "gap_type": "indirect", "valence_top_at": "W", "conduction_bottom_at": "Γ", "least_direct_gap_eV": 1.13, "least_direct_gap_at": "Γ", "band_gap_with_spin_orbit_eV": 0.59, "least_direct_gap_with_spin_orbit_eV": 0.92}, "structure": {"cell": {"a": 9.52}, "sites": [["Cs", "4a", 0, 0, 0], ["Hg", "16e", 0.6233, 0.6233, 0.6233], ["I", "4c", 0.25, 0.25, 0.25]], "relaxed_in": "r²SCAN", "starting_structure": "a calculated one from the Alexandria database"}, "ground_state": {"method": "r²SCAN", "program": "dft", "energy_above_hull_meV_per_atom": 89, "band_gap_eV": 0.9, "band_gap_with_spin_orbit_eV": 0.62, "magnetic_order": "none"}, "run_times": {"this_property": ["HSE06 single point (6 atoms, 4×4×4 k-mesh): 6 s on 16 vCPUs (AMD EPYC).", "HSE06 single point with band energies (6 atoms, 16 k-points, bands at 1 k-point): 8 s on 16 vCPUs (Intel Xeon).", "HSE06+SOC single point with band energies (6 atoms, 16 k-points, bands at 1 k-point): 25 s on 16 vCPUs (AMD EPYC).", "Together these used 10 vCPU-minutes."]}}